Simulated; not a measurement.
{"formula": "Ba2YbInSe5", "space_group": "Cmc2_1", "property": "orbital make-up of the electronic states", "method": {"name": "r²SCAN+rVV10, with Löwdin's projections of the states", "program": "our DFT code", "known_error": "In our tests on 61 crystals, our DFT code and VASP agreed within 0.05 eV on a centre and 1 point on a share nine times in ten, but another choice of orbitals often changes a share by 10 to 60% of itself, and typically moves a centre by 0.1 eV, or by 0.3 for an early metal's d and 0.7 for a metal's p."}, "notes": ["Our DFT code projects the states on free atoms' orbitals, made orthogonal by Löwdin's method, and our own script averages over energy, so counts and shares are approximate.", "A shell's centre is the mean energy of the middle 80% of its filled states, over all its element's atoms, and its marks are the means around their 10% and 90% points. Its count includes its share of the bonds, so a formally empty shell has one too.", "Densities of states are of both spins, and are converged to about 5%, except beside narrow peaks and in dips. Those at the Fermi level are averaged over about 0.1 eV, so beside a steep edge they take in its tail.", "The rest of the states lies in shells that aren't named, such as most elements' outer s, or in no orbital, as between the atoms. Most metals' empty p shells aren't projected on, so their neighbours' counts and shares take in part of that weight.", "The empty d shell of Ba is projected on for the shares, and not for the counts.", "The d shells of Ba and Yb are wide enough to take in part of the neighbours' states, so their weight in the filled states and at the Fermi level can be too high.", "The remaining notes are on the crystal's structure and ground state.", "r²SCAN binds trivalent Yb too weakly, by about 0.6 eV for each Yb atom beyond its usual error, and divalent YbCl₂ by 0.4, in our tests against measurement. It also puts Yb's filled 4f levels too high, which narrows the gap of a compound of divalent Yb or closes it.", "r²SCAN+rVV10 can give a metal moments that are too large, or that the real one lacks, and can choose the wrong order."], "caution": "The crystal's structure or ground state is in some doubt; see the notes after the results.", "values": {"filled_shells": {"Ba 5p": {"electrons_per_atom": 6.0, "centre_eV": -12.12, "lower_mark_eV": -12.8, "upper_mark_eV": -11.0}, "Yb 5d": {"electrons_per_atom": 2.0, "centre_eV": null, "lower_mark_eV": null, "upper_mark_eV": -0.9}, "Yb 4f": {"electrons_per_atom": 13.3, "centre_eV": -1.5, "lower_mark_eV": -2.1, "upper_mark_eV": -0.8}, "In 5s": {"electrons_per_atom": 1.0, "centre_eV": -5.92, "lower_mark_eV": -12.5, "upper_mark_eV": -3.7}, "In 5p": {"electrons_per_atom": 1.6, "centre_eV": null, "lower_mark_eV": null, "upper_mark_eV": -1.6}, "Se 4p": {"electrons_per_atom": 4.9, "centre_eV": -1.6, "lower_mark_eV": -3.5, "upper_mark_eV": -0.5}}, "states_at_the_fermi_level_per_eV_per_atom": 0.17, "mean_states_per_eV_per_atom_in_ranges_from_the_fermi_level": {"−1.5 to 0 eV": 1.36, "−0.3 to 0 eV": 0.43, "0 to 0.3 eV": 0.37, "0 to 1.5 eV": 0.074}, "shares_at_the_fermi_level_percent": {"Yb 4f": 57, "Se 4p": 39, "Ba 5d": 2, "Yb 5d": 1, "the rest": 1}, "states_at_the_fermi_level_per_eV_per_atom_of_its_element": {"Ba 5d": 0.013, "Yb 5d": 0.014, "Yb 4f": 0.86, "In 5s": 0.001, "In 5p": 0.003, "Se 4p": 0.12}}, "structure": {"cell": {"a": 4.28, "b": 18.653, "c": 13.274}, "sites": [["Ba", "4a", 0, 0.1189, 0], ["Ba", "4a", 0, 0.1323, 0.3679], ["Yb", "4a", 0, 0.2095, 0.6649], ["In", "4a", 0, 0.4473, 0.2442], ["Se", "4a", 0, 0.0506, 0.6306], ["Se", "4a", 0, 0.2935, 0.0262], ["Se", "4a", 0, 0.3113, 0.3117], ["Se", "4a", 0, 0.3569, 0.6812], ["Se", "4a", 0, 0.4959, 0.9167]], "relaxed_in": "r²SCAN+rVV10", "starting_structure": "a calculated one from the Materials Project"}, "ground_state": {"method": "r²SCAN+rVV10", "program": "our DFT code", "energy_above_hull_meV_per_atom": 0, "magnetic_order": "antiferromagnetic"}, "notes_on_the_results": {"notes": ["Part of Yb 5d lies far down, among the s bands, which pull its lower mark down to −12.3 eV, and can pull its centre too, which comes out at −4.15 eV, so neither is given as a value.", "Part of In 5p lies far down, among the s bands, which pull its lower mark down to −12.6 eV, and can pull its centre too, which comes out at −5.13 eV, so neither is given as a value.", "Energies are from the Fermi level, and states are counted down to −12 eV, or −17 for Ba 5p, Yb 5d, In 5s, In 5p and Se 4p. A shell may have gaps between its marks, so its centre is a mean and needn't be a level. Weight in a distant band can pull a mark far out, and the centre too.", "Within 1.5 eV of the Fermi level the density of states, per eV and atom and averaged over about 0.1 eV, is highest (2.46) at the lower end of that range. Unaveraged, it is under 0.002, as in a gap or a very light band, from about +0.27 to +1.62 eV.", "These states are calculated without spin–orbit coupling, which would split Ba 5p, In 5p, Se 4p and Yb 4f.", "The remaining notes are on the crystal's structure and ground state.", "With an open 4f shell on Yb, the crystal may really have a gap: in our tests r²SCAN left none in NaYbS₂, to which HSE06 gave 2.2 eV.", "Spin–orbit coupling takes the ground state's density of states at the Fermi level from 0.17 to 0.52 per eV per atom. So large a change may come from a sharp peak, and is then unreliable."]}, "run_times": {"this_property": ["Our DFT code, r²SCAN+rVV10 single point with density of states, 2 runs (36 atoms, 60 k-points, 280-point k-mesh for the density of states, spin-polarised): 21 to 25 min each on 16 vCPUs (AMD EPYC).", "Of these, the runs added for the analysis of the shells (methods run: r²SCAN+rVV10) used 5.7 vCPU-hours.", "Of these, the runs added for the analysis of the Fermi level (methods run: r²SCAN+rVV10) used 6.7 vCPU-hours.", "A calculation may also rest on runs that weren't added for it."]}}